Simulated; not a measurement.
{"formula": "La4FeRu3As4O4", "space_group": "P-42m", "property": "magnetic moments under pressure", "method": {"name": "r²SCAN, from cells of slightly less and more volume with the shape and atoms relaxed, at 0 K", "program": "dft", "known_error": "In our tests of r²SCAN on three strongly magnetic metals, the net moment's fall with pressure was within 12% of the measured one in two of them, but three times too small in YFe₂, and in 29 crystals whose d ln m/d ln V was 1 or more, another meta-GGA found no magnetic order in half, and typically differed by a factor of two in the rest."}, "notes": ["The remaining notes are on the crystal's structure and ground state.", "r²SCAN can give a metal moments that are too large, or that the real one lacks, and can choose the wrong order."], "caution": "The crystal's structure or ground state is in some doubt; see the notes after the results.", "values": {"log_moment_slope_with_log_volume": 1.2, "hydrostatic_bulk_modulus_GPa": 96.4}, "structure": {"cell": {"a": 5.779, "c": 8.699}, "sites": [["La", "4n", 0.2504, 0.2504, 0.3602], ["Fe", "1a", 0, 0, 0], ["Ru", "1d", 0.5, 0.5, 0], ["Ru", "2e", 0.5, 0, 0], ["As", "4n", 0.252, 0.252, 0.8494], ["O", "1b", 0.5, 0.5, 0.5], ["O", "1c", 0, 0, 0.5], ["O", "2f", 0.5, 0, 0.5]], "relaxed_in": "r²SCAN", "starting_structure": "a calculated one from the Materials Project"}, "ground_state": {"method": "r²SCAN", "program": "dft", "energy_above_hull_meV_per_atom": 29, "magnetic_order": "ferromagnetic", "kind_of_order_is_decided_in_this_method": false}, "notes_on_the_results": {"notes": ["With 2% less and more volume (steps of 0.02 in ln V), and the shape and atoms relaxed, in the same magnetic order, the pressure changes by +2.02 and −1.83 GPa, which is a bulk modulus of 96.4 GPa. Each 1% of volume changes a by 0.21% and c by 0.58%.", "The integral of the spin density's size, which is 0.25 μB per atom, changes by −2.48% when squeezed and by +2.34% when stretched, so d ln m/d ln V is 1.20. The net moment changes by −0.013 and +0.011 μB per formula unit.", "The remaining notes are on the crystal's structure and ground state.", "Another structure of this formula, one from the Materials Project in space group P-4m2, lies 8 meV per atom below the crystal.", "The magnetic order is undecided, since the lowest states are too close to rank with confidence."]}, "run_times": {"this_property": ["r²SCAN relaxation in a fixed cell, 5 runs (16 atoms, 294 k-points, spin-polarised): from 55 s (1 step) to 2.0 min (3 steps) on 16 vCPUs (Intel Xeon), summing to 8.0 min."]}}